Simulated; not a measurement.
{"formula": "Cr2RhC", "space_group": "R3m", "property": "magnetic ordering temperature, exchange couplings and magnons", "method": {"name": "r²SCAN linear response, with a classical Monte Carlo", "program": "The DFT code and UppASD 6.0.2"}, "notes": ["The spins are turned slightly, with all the electrons free to relax, and the energy is mapped on E = −Σ J e·e over pairs of unit vectors, so a positive J favours parallel spins.", "The model leaves out anisotropy, which can hold a collinear order against a small gain.", "The Curie–Weiss temperature is much rougher than an ordering temperature, and can have the wrong sign where couplings compete.", "A coupling's neighbours are the number of such pairs that an atom of its first site has, on average.", "An element's sites are numbered as they come in the structure.", "The remaining notes are on the crystal's structure and ground state.", "r²SCAN puts the magnetic metals Cr, Fe and Co too low in energy beside many of their compounds, so one that has been made can seem unstable, most of all where that element is among its competing phases.", "r²SCAN can give a metal moments that are too large, or that the real one lacks, and can choose the wrong order."], "caution": "Some of these results are doubtful; see the notes after them.", "values": {"neel_temperature_K": null, "mean_field_temperature_K": null, "curie_weiss_temperature_K": -409, "model_keeps_the_order": false, "magnon_bandwidth_meV": null, "mean_spins_with_what_they_induce_μB": {"Cr1": 1.82, "Cr2": 1.07}, "chief_couplings": [{"pair": "Cr1–Cr1", "distance_Å": 2.79, "neighbours": 2, "spins": "parallel", "J_meV": -15.0}, {"pair": "Cr1–Cr1", "distance_Å": 2.79, "neighbours": 4, "spins": "opposed", "J_meV": -9.8}, {"pair": "Cr1–Cr1", "distance_Å": 4.84, "neighbours": 2, "spins": "parallel", "J_meV": -6.3}, {"pair": "Cr1–Cr1", "distance_Å": 4.84, "neighbours": 4, "spins": "opposed", "J_meV": -4.7}, {"pair": "Cr1–Cr1", "distance_Å": 5.59, "neighbours": 2, "spins": "parallel", "J_meV": 9.6}, {"pair": "Cr1–Cr1", "distance_Å": 5.59, "neighbours": 4, "spins": "parallel", "J_meV": 1.4}, {"pair": "Cr2–Cr2", "distance_Å": 2.79, "neighbours": 6, "spins": "67% opposed", "J_meV": -10.5}, {"pair": "Cr2–Cr2", "distance_Å": 4.84, "neighbours": 6, "spins": "67% opposed", "J_meV": -8.6}, {"pair": "Cr1–Cr2", "distance_Å": 2.8, "neighbours": 1, "spins": "opposed", "J_meV": 16.9}, {"pair": "Cr1–Cr2", "distance_Å": 2.8, "neighbours": 2, "spins": "parallel", "J_meV": 5.2}, {"pair": "Cr1–Cr2", "distance_Å": 3.96, "neighbours": 1, "spins": "opposed", "J_meV": -5.9}, {"pair": "Cr1–Cr2", "distance_Å": 3.96, "neighbours": 2, "spins": "opposed", "J_meV": 0.0}, {"pair": "Cr1–Cr2", "distance_Å": 4.18, "neighbours": 1, "spins": "opposed", "J_meV": -5.4}, {"pair": "Cr1–Cr2", "distance_Å": 6.98, "neighbours": 6, "spins": "opposed", "J_meV": -3.3}]}, "structure": {"cell": {"a": 2.795, "c": 19.411}, "sites": [["Cr", "3a", 0, 0, 0], ["Cr", "3a", 0, 0, 0.2155], ["Rh", "3a", 0, 0, 0.442], ["C", "3a", 0, 0, 0.6059]], "relaxed_in": "r²SCAN", "starting_structure": "a calculated one from the Alexandria database"}, "ground_state": {"method": "r²SCAN", "program": "dft", "energy_above_hull_meV_per_atom": 71, "magnetic_order": "antiferromagnetic"}, "notes_on_the_results": {"notes": ["The state that began with all its spins parallel has moments of quite other sizes and reversed spins on Cr2, and lies 44 meV per spin above this order in r²SCAN, which is far less than spins in those directions do in the model. So its spins don't follow the model, and none of these values can be relied on.", "In this calculation it is a metal.", "All of one atom's couplings add up to: Cr1 +63.4, Cr2 +21.6 meV. In such a sum each counts as positive where it favours this order. The model fades them out between 12 and 24 Å, and each sum is of the faded ones, though the chief couplings are given whole. Couplings that aren't listed change these sums markedly. Pairs that the crystal's symmetry relates have different couplings in this order, which no Heisenberg model on a rigid lattice would give. One cause may be that the order strains the cell, so that the pairs' lengths differ from those listed by up to 0.05 Å. The couplings are therefore averaged, and then add up to: Cr1 +118, Cr2 +66.8 meV. In the model, parallel spins lie 105 meV per spin above this order, with the structure held.", "In the model this order is stable against every small turn, so no spiral, canting or other order lies lower. That is for the averaged couplings. With those that were calculated, a small turn lowers this order's energy markedly, so a canted state or another order may lie lower.", "In a classical Monte Carlo (UppASD) it orders at 299 K, against 381 K in mean field. Pairs with the small moments of Cr2 carry 68% of the couplings. Such moments change their size as they turn, which the model leaves out, so the temperatures are rough. Couplings that oppose this order cancel 51% of those that favour it. The Monte Carlo's figure is sensitive to errors in that share.", "Magnons, by UppASD's linear spin-wave theory without anisotropy: their band is 220 meV wide, and long waves travel at 67 km/s in the fastest direction. The long waves' speed in the slowest direction couldn't be settled. The higher magnons would be broadened by the electrons' spin flips.", "Since the couplings that were calculated leave this order far from stable, neither its ordering temperatures nor its magnons count as values.", "The response is on a k-mesh of 960 points, with a smearing of 0.1 eV.", "A metal's distant couplings converge slowly. In our test on 142 metals of up to 16 atoms, by the force theorem, a k-mesh 1.5 times as fine, with the couplings faded out by 36 Å, changed the mean-field temperature by a median 1%. It changed those stiffnesses and magnon speeds that we would give as values by a median 3%, and one in ten by over 14%, and it reversed the order's stability against small turns in 9 of the metals.", "The remaining notes are on the crystal's structure and ground state.", "In its magnetic order, a distortion shifts atoms by up to 0.04 Å, which is averaged out in the structure that is given."]}, "run_times": {"this_property": ["r²SCAN single point (8 atoms, 160 k-points, spin-polarised, light settings): 10 s on 4 vCPUs (AMD EPYC).", "r²SCAN single point with exchange couplings (8 atoms, 960 k-points, spin-polarised): 30 min on 16 vCPUs (Intel Xeon).", "UppASD, classical Heisenberg Monte Carlo temperature scan with the model's ground state and spin waves (4 spins and 5,260 couplings per cell, supercells of some thousands of spins): 7.8 min on 4 vCPUs (AMD EPYC).", "Together these used 8.6 vCPU-hours."]}}